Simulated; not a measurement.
{"formula": "BaPt2SnAs", "space_group": "P2_1/m", "property": "electric field gradients and quadrupole couplings", "method": {"name": "r²SCAN", "program": "dft", "known_error": "In our tests on 74 crystals, 83 quadrupole couplings of various elements lay typically 10% from the measured ones, and within 25% four times in five, though small ones can be far off."}, "notes": ["The gradients are for atoms at rest. Vzz is the tensor's principal value of largest size. A coupling is the size of eQVzz/h, for the isotope's tabulated quadrupole moment Q (Stone, IAEA, INDC(NDS)-0833, 2021). A site's number counts its element's sites in the structure's order.", "Spin–orbit coupling is left out, which can move the gradients at and beside Pt and Sn. In our tests it moved some heavy elements' by next to nothing, and Bi's in Bi₂Se₃ by over half."], "caution": "Some of these results are doubtful; see the notes after them.", "values": {"sites": {"Ba": {"Vzz_1e21_V_per_m2": -5.11, "asymmetry": 0.2, "isotope": "137Ba", "quadrupole_coupling_size_MHz": 29.2, "highest_NQR_line_MHz": 14.7}, "Pt1": {"Vzz_1e21_V_per_m2": null}, "Pt2": {"Vzz_1e21_V_per_m2": null}, "Sn": {"Vzz_1e21_V_per_m2": 4.31, "asymmetry": 0.04}, "As": {"Vzz_1e21_V_per_m2": -9.98, "asymmetry": 0.33, "Vzz_axis": "along c", "isotope": "75As", "quadrupole_coupling_size_MHz": 75.0, "highest_NQR_line_MHz": 38.2}}}, "structure": {"cell": {"a": 4.784, "b": 4.702, "c": 10.171, "beta": 92.2}, "sites": [["Ba", "2e", 0.2367, 0.25, 0.2645], ["Pt", "2e", 0.2591, 0.25, 0.6007], ["Pt", "2e", 0.8105, 0.25, 0.0035], ["Sn", "2e", 0.2979, 0.25, 0.8794], ["As", "2e", 0.7518, 0.25, 0.4998]], "relaxed_in": "r²SCAN", "starting_structure": "a calculated one from the Open Quantum Materials Database"}, "ground_state": {"method": "r²SCAN", "program": "dft", "energy_above_hull_meV_per_atom": 53, "magnetic_order": "none"}, "notes_on_the_results": {"notes": ["In 10²¹ V/m², Vzz comes out as −3.34 (asymmetry 0.69) at Pt1 and +17.7 (asymmetry 0.44) at Pt2. That isn't given as a value, since it's what is left of large parts that cancel, on which our codes have disagreed.", "By Löwdin's projections, As's p orbital along the axis of Vzz holds 1.27 electrons, and the two across it 1.11 each on average. These counts move charge from anions to cations, so they compare only between sites with like neighbours, and to about 0.03 electron. In our tests an imbalance of under 0.2 electron followed the gradient poorly.", "At Ba and Sn, a coarser mesh of k-points may change the gradient by up to a quarter, or by 0.04 × 10²¹ V/m² where it is small."]}, "run_times": {"this_property": ["r²SCAN single point with electric field gradients, 2 runs (10 atoms): 26 s (858 k-points) and 48 s (1,728 k-points) on 16 vCPUs (AMD EPYC).", "r²SCAN single point (10 atoms, 384 k-points): 11 s on 16 vCPUs (AMD EPYC).", "Together these used 23 vCPU-minutes."]}}